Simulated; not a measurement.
{"formula": "Ba8Ag5Au", "space_group": "I-4", "property": "Mössbauer parameters", "of": {"nucleus": "197Au"}, "method": {"name": "r²SCAN", "program": "dft", "known_error": "Those of linear gold(I) were 11 to 38% too small, and those of square-planar gold(III) up to 1.9 mm/s off, most of all where the measured one is near zero."}, "notes": ["Spin–orbit coupling is left out, which can move the gradients at and beside Au. In our tests it moved some heavy elements' by next to nothing, and Bi's in Bi₂Se₃ by over half.", "The line was fitted to shifts from −1.47 to +2.45 mm/s, so one outside that range may be further off."], "structure": {"cell": {"a": 10.285, "c": 10.333}, "sites": [["Ba", "8g", 0.0625, 0.1917, 0.3108], ["Ba", "8g", 0.0625, 0.3149, 0.9403], ["Ag", "2a", 0, 0, 0], ["Ag", "8g", 0.1237, 0.25, 0.6261], ["Au", "2c", 0, 0.5, 0.25]], "relaxed_in": "r²SCAN", "starting_structure": "a calculated one from the Alexandria database"}, "values": {"sites": {"Au": {"isomer_shift_mm_per_s": null, "quadrupole_splitting_mm_per_s": -2.44, "Vzz_1e21_V_per_m2": -23.0, "asymmetry": 0, "Vzz_axis": "along c"}}}, "ground_state": {"method": "r²SCAN", "program": "dft", "energy_above_hull_meV_per_atom": 39, "magnetic_order": "none"}, "notes_on_the_results": {"notes": ["The parameters are for atoms at rest. Velocities are for the γ ray of 77.3 keV. The splitting has the sign of eQVzz, for the ground level's tabulated quadrupole moment Q of +547 mb (Stone, IAEA, INDC(NDS)-0833, 2021).", "At Au the isomer shift comes out as +7.45 mm/s.", "By Löwdin's projections in the DFT code, Au's d orbitals hold 9.71 electrons, and dxy + dx²−y² − (dxz + dyz)/2 − dz² is −0.02, with z along the axis of Vzz. These counts move charge from anions to cations, so they compare only between sites with like neighbours, and to about 0.03 electron. A positive imbalance makes Vzz more positive, but uneven p orbitals, which aren't counted, often outweigh it.", "The isomer shift is against a source in Pt, from the density at the nucleus by a straight line that is fitted to the measured shifts of 12 sites. It misses those by nearly a fifth of their range, so the shift isn't given as a value."]}, "run_times": {"this_property": ["r²SCAN single point with electric field gradients (14 atoms, 7×7×7 k-mesh): 83 s on 4 vCPUs (Intel Xeon).", "r²SCAN single point with electric field gradients on a coarser k-mesh as a check (14 atoms, 192 k-points): 80 s on 4 vCPUs (Intel Xeon).", "r²SCAN single point (14 atoms, 192 k-points): 49 s on 16 vCPUs (Intel Xeon).", "Together these used 24 vCPU-minutes."]}}